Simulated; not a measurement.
{"formula": "TlSbSe2", "space_group": "P2_1/m", "property": "relaxed structure and formation energy", "method": {"name": "r²SCAN+rVV10", "program": "our DFT code", "known_error": "On compounds with a large volume per atom in our tests, it missed measured formation enthalpies by 0.06 eV per atom and volumes by 1.7% on average. Its competing phases and elements may have used any of our builds. Put on one zero, their energies agreed within 0.13 meV per atom in nine of ten, but about one magnetic run in fifty ended in another state."}, "notes": ["A learned potential took the relaxation's first steps, and DFT finished it. No distortion of lower symmetry was looked for, except any that an order of spins or orbitals brings, so the crystal may be unstable against one.", "The values with spin–orbit coupling rest on a further run, with no atom moved. All the others leave it out. In our tests on six compounds, our DFT code and VASP differed by 0.01 eV per atom on average in the coupling's effect on the formation energy.", "The hull is built from a list of measured and predicted phases of these elements, in the same method. Most of those were relaxed by a learned potential and then loosely by DFT, which in a few left the potential's cell as it was.", "Without spin–orbit coupling, which lowers free atoms of Tl, Pb, Bi and Po, the cohesive energy is too high.", "A label such as Tl1 counts that element's sites, in the structure's order.", "The formation energy is relative to hcp Tl, rhombohedral Sb and trigonal Se.", "Without spin–orbit coupling, a narrow gap in r²SCAN+rVV10 of a compound of Sb, Te, Hg or Tl can be too wide as well as too narrow."], "structure": {"cell": {"a": 9.125, "b": 4.1, "c": 12.734, "beta": 109.8}, "sites": [["Tl", "2e", 0.0551, 0.25, 0.3558], ["Tl", "2e", 0.6862, 0.25, 0.1416], ["Sb", "2e", 0.1876, 0.25, 0.1106], ["Sb", "2e", 0.5818, 0.25, 0.3894], ["Se", "2e", 0.0603, 0.25, 0.8954], ["Se", "2e", 0.2073, 0.25, 0.6067], ["Se", "2e", 0.6065, 0.25, 0.8852], ["Se", "2e", 0.6541, 0.25, 0.6049]], "relaxed_in": "r²SCAN+rVV10", "before_relaxation": {"source": "a measured one from the Crystallography Open Database", "space_group": "P2_1", "cell": {"a": 9.137, "b": 4.097, "c": 12.649, "beta": 110.39}, "sites": [["Tl", "2a", 0.0538, 0, 0.3551], ["Tl", "2a", 0.3148, 0.4877, 0.8595], ["Sb", "2a", 0.1878, 0.9917, 0.1125], ["Sb", "2a", 0.419, 0.4967, 0.6113], ["Se", "2a", 0.0613, 0.9957, 0.8959], ["Se", "2a", 0.2085, 0.9927, 0.6079], ["Se", "2a", 0.3442, 0.4967, 0.3949], ["Se", "2a", 0.3947, 0.4887, 0.1184]]}}, "values": {"formation_energy_eV_per_atom": -0.389, "energy_above_hull_meV_per_atom": 0, "cohesive_energy_eV_per_atom": 3.03, "band_gap_eV": 0.81, "gap_is_direct": false, "least_direct_gap_eV": 0.84, "density_g_per_cm3": 7.17, "volume_Å3_per_atom": 28.01, "magnetic_order": "none", "formation_energy_with_spin_orbit_eV_per_atom": -0.352, "band_gap_with_spin_orbit_eV": 0.71, "least_direct_gap_with_spin_orbit_eV": 0.73, "dimensions_of_bonding": 3, "is_polar": false, "nearest_neighbours_Å": {"Sb–Se": 2.59, "Tl–Se": 3.02}, "neighbours": {"Tl1 and Tl2": "7 Se at 3.02 to 3.65 Å, 1 Tl at 3.54 Å and 1 Sb at 3.59 to 3.71 Å", "Sb1 and Sb2": "5 Se at 2.59 to 3.03 Å and 1 Tl at 3.59 to 3.71 Å [SbSe₅ square pyramid]", "Se1": "3 Sb (1 at 2.59 and 2 at 3.03 Å) and 2 Tl at 3.24 Å", "Se2": "2 Sb at 2.80 Å and 5 Tl (1 at 3.02, 2 at 3.31 and 2 at 3.65 Å)", "Se3": "2 Sb at 2.77 Å (96° apart) and 3 Tl (1 at 3.09 and 2 at 3.29 Å)", "Se4": "3 Sb (1 at 2.60 and 2 at 2.99 Å) and 2 Tl at 3.25 Å"}, "lowest_mixture_of_other_formulas": [{"formula": "Tl2Sb8Se13", "space_group": "C2/m", "share_of_atoms": 0.523, "formation_energy_eV_per_atom": -0.318, "structure_is_by_analogy": true}, {"formula": "Tl3SbSe3", "space_group": "P2_13", "share_of_atoms": 0.477, "formation_energy_eV_per_atom": -0.42, "structure_is_from": "the Materials Project"}], "energy_above_that_mixture_meV_per_atom": -23}, "measured": ["Measured at an unlisted temperature, in space group P2_1: a = 9.137 Å, b = 4.097 Å, c = 12.649 Å and β = 110.39° (Wacker et al., Zeitschrift für anorganische und allgemeine Chemie 606, 51, 1991; COD 1536159). The relaxed volume is 1.0% larger. The relaxed crystal is more symmetric than the measured one: its cell's shape differs by strains of up to 0.8%, and its atoms are displaced by up to 0.05 Å.", "Measured on TlSbSe2 (monoclinic, P21): band gap 0.82 eV (single crystal).", "Measured on TlSbSe2 (Cmmm): volume 28.21 Å³/atom (diffraction)."], "notes_on_the_results": {"notes": ["The crystal's relaxation began in space group P2_1 with 16 atoms in the primitive cell, and ended within 0.03 Å of the higher symmetry of space group P2_1/m.", "Through its 7 Se, Tl1 shares faces with 3 Tl, edges with 4 Tl and 5 Sb, and corners with 2 Tl and 8 Sb. Through its 7 Se, Tl2 shares faces with 3 Tl, edges with 4 Tl and 5 Sb, and corners with 2 Tl and 6 Sb. Through its 5 Se, Sb1 shares edges with 5 Tl and 4 Sb, and corners with 8 Tl. Through its 5 Se, Sb2 shares edges with 5 Tl and 4 Sb, and corners with 6 Tl.", "Another structure of this formula, one from our own calculations in space group P-1, lies 1 meV per atom above the crystal, which counts as a tie, and its volume is about 5% larger.", "No moments survive from a start with parallel spins.", "The band gap is indirect, from a point near k = (0.25, 0, 0.22) to a point near k = (0.27, 0, −0.54). At their nearest, the two edges' k-points lie 0.13 Å⁻¹ apart. The least direct gap lies at a point near k = (0.27, 0, 0.35). Here k is in the reciprocal axes of the conventional cell."]}, "run_times": {"relaxation_and_ground_state": ["Our DFT code, r²SCAN+rVV10 single point, 2 runs (16 atoms, 18 k-points): 21 s and 44 s (spin-polarised) on 4 vCPUs (AMD EPYC).", "Our DFT code, r²SCAN+rVV10 relaxation, 3 runs (16 atoms): from 23 s (18 k-points, 10 steps) to 39 s (48 k-points, 9 steps) on 16 vCPUs (AMD EPYC), summing to 1.7 min.", "Our DFT code, r²SCAN+rVV10 single point with band energies, 2 runs (16 atoms, 24 k-points): 16 s (bands at 23 k-points) and 31 s (bands at 73 k-points) on 16 vCPUs (AMD EPYC).", "Our DFT code, r²SCAN+rVV10 single point with band energies (16 atoms, 24 k-points, bands at 11 k-points): 51 s on 4 vCPUs (AMD EPYC).", "Our DFT code, r²SCAN+rVV10+SOC single point with band energies (16 atoms, 18 k-points, bands at 15 k-points): 34 s on 16 vCPUs (AMD EPYC).", "Together these used 56 vCPU-minutes."]}}